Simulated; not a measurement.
{"formula": "Se", "space_group": "C222_1", "property": "spin–orbit splittings at the band edges", "method": {"name": "r²SCAN with spin–orbit coupling", "program": "dft", "known_error": "In our tests on 11 semiconductors with no atom heavier than tellurium, r²SCAN's split-off energies were typically 5% under the measured ones (in Carrier and Wei, arXiv:cond-mat/0403409), while its gaps are usually too narrow, and its spin splittings have had only one test against measurement (Sakano et al., arXiv:1205.3005)."}, "notes": ["The bands, and so the gap, were made self-consistent with spin–orbit coupling, with no atom moved.", "Coordinates of k are in the reciprocal axes of the conventional cell.", "The remaining notes are on the crystal's structure and ground state.", "The gap in r²SCAN+rVV10 is typically 20 to 30% too narrow, by our tests."], "caution": "The crystal's structure or ground state is in some doubt; see the notes after the results.", "structure": {"cell": {"a": 5.477, "b": 8.502, "c": 5.02}, "sites": [["Se", "8c", 0.1933, 0.1049, 0.1689]], "relaxed_in": "r²SCAN+rVV10", "starting_structure": "a calculated one from the Alexandria database"}, "values": {"r²SCAN_gap_without_the_coupling_eV": 1.51, "r²SCAN_gap_with_the_coupling_eV": 1.41, "valence_top_at": "near k = (0, 1, 0.46)", "conduction_bottom_at": "near k = (0.43, 0.42, 0)", "valence_spin_splitting_meV": 42, "valence_spin_splitting_coefficient_α_eV_Å": 0.43, "conduction_spin_splitting_meV": 68}, "measured": ["Measured on Se (grey (trigonal), P3121): band gap 1.8 eV.", "Measured on Se (hexagonal, P3121): band gap 1.74 eV (300 K, direct).", "Measured on Se (P3121): band gap 1.74 eV."], "ground_state": {"method": "r²SCAN+rVV10", "program": "dft", "energy_above_hull_meV_per_atom": 39, "magnetic_order": "none"}, "notes_on_the_results": {"notes": ["Without the coupling, neither edge is a threefold level that lies clear of the other bands, so no split-off energy is given.", "Spins at the valence edge: the band's two branches lie 42 meV apart. The edge lies 0.052 Å⁻¹ from the zone-boundary point k = (0, 1, 0.5), where time reversal makes them meet, and 10 meV higher than the band there. Near that point they part by 2αk, with a linear coefficient α of 0.43 eV Å along [0 0 1] and next to nothing across it. The spins keep mostly to one axis, along [0 0 1]. Their component along it makes up 100% of their squared length, with each direction of k weighted by its splitting squared. Rashba's pattern makes up 0% of the spins' squared length, with the same weights.", "Spins at the conduction edge: the band's two branches lie 68 meV apart. The edge lies 0.101 Å⁻¹ from the zone-boundary point k = (0.5, 0.5, 0), where time reversal makes them meet, and 38 meV lower than the band there. The mean of the two branches is lower at the edge too, and without the coupling the edge already lies 0.09 Å⁻¹ from that point. So it has been moved by something besides the splitting, and no linear coefficient describes it. Close to that point the band's branches part by 2αk, with α of 0.63 eV Å roughly along [1 0 0], 0.12 along [0 0 1], and 0.07 at right angles to both, which doesn't count as the edge's.", "The remaining notes are on the crystal's structure and ground state.", "The crystal's relaxation began in space group P2_1 with 4 atoms in the primitive cell, and ended within 0.03 Å of the higher symmetry of space group C222_1.", "Another structure of this formula, a measured one (COD 9008579) in space group P3_221, lies 39 meV per atom below the crystal."]}, "run_times": {"this_property": ["r²SCAN single point, 2 runs (4 atoms): 5 s (72 k-points) and 10 s (360 k-points) on 4 vCPUs (AMD EPYC).", "r²SCAN single point with band energies, 6 runs (4 atoms, 72 k-points): from 6 s (bands at 29 k-points) to 12 s (bands at 101 k-points) on 4 vCPUs (AMD EPYC), summing to 45 s.", "r²SCAN+SOC single point with band energies (4 atoms, 72 k-points, with a search for the band edges over many further k-points): 9 s on 16 vCPUs (AMD EPYC).", "Together these used 6.4 vCPU-minutes."]}}